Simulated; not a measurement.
{"formula": "MgHgS2", "space_group": "Cm", "property": "relaxed structure and formation energy", "method": {"name": "r²SCAN", "program": "dft", "known_error": "On compounds other than oxides and halides in our tests, it missed measured formation enthalpies by 0.06 eV per atom and volumes by 1.6% on average. Its competing phases and elements may have used any of our builds. Put on one zero, their energies agreed within 0.13 meV per atom in nine of ten, but about one magnetic run in fifty ended in another state."}, "notes": ["A learned potential took the relaxation's first steps, and DFT finished it. No distortion of lower symmetry was looked for, except any that an order of spins or orbitals brings, so the crystal may be unstable against one.", "The values with spin–orbit coupling rest on a further run, with no atom moved. All the others leave it out.", "The hull is built from a list of measured and predicted phases of these elements, in the same method. Most of those were relaxed by a learned potential and then loosely by DFT, which in a few left the potential's cell as it was.", "A label such as S1 counts that element's sites, in the structure's order.", "The formation energy is relative to hcp Mg, solid Hg and orthorhombic S₈.", "The gap in r²SCAN is typically 20 to 30% too narrow, by our tests."], "structure": {"cell": {"a": 7.127, "b": 3.798, "c": 7.155, "beta": 113.73}, "sites": [["Mg", "2a", 0, 0, 0], ["Hg", "2a", 0.023, 0, 0.5017], ["S", "2a", 0.3737, 0, 0.736], ["S", "2a", 0.7532, 0, 0.1685]], "relaxed_in": "r²SCAN", "before_relaxation": {"source": "a calculated one from the Alexandria database", "space_group": "Cm", "cell": {"a": 7.242, "b": 3.818, "c": 7.233, "beta": 114.45}, "sites": [["Mg", "2a", 0, 0, 0], ["Hg", "2a", 0.0104, 0, 0.5066], ["S", "2a", 0.3696, 0, 0.7322], ["S", "2a", 0.7523, 0, 0.1602]]}}, "values": {"formation_energy_eV_per_atom": -0.897, "energy_above_hull_meV_per_atom": 61, "cohesive_energy_eV_per_atom": 2.92, "band_gap_eV": 1.97, "gap_is_direct": false, "least_direct_gap_eV": 2.01, "density_g_per_cm3": 5.41, "volume_Å3_per_atom": 22.17, "magnetic_order": "none", "formation_energy_with_spin_orbit_eV_per_atom": -0.904, "band_gap_with_spin_orbit_eV": 1.96, "least_direct_gap_with_spin_orbit_eV": 1.99, "dimensions_of_bonding": 3, "is_polar": true, "nearest_neighbours_Å": {"Hg–S": 2.38, "Mg–S": 2.5}, "neighbours": {"Mg": "5 S (1 at 2.50, 2 at 2.56 and 2 at 2.57 Å) [MgS₅ square pyramid]", "Hg": "4 S (1 at 2.38, 1 at 2.39 and 2 at 3.00 Å, the nearest two 154° apart) [HgS₄, with angles of 79, 97, 104 and 154°]", "S1": "3 Hg (1 at 2.38 and 2 at 3.00 Å) and 2 Mg at 2.57 Å", "S2": "1 Hg at 2.39 Å and 3 Mg (1 at 2.50 and 2 at 2.56 Å)"}, "shortest_distances_of_other_pairs_Å": {"Mg–Hg": 3.53, "Mg–Mg": 3.8, "Hg–Hg": 3.8}, "lowest_mixture_of_other_formulas": [{"formula": "HgS", "space_group": "P3_221", "share_of_atoms": 0.5, "formation_energy_eV_per_atom": -0.24, "structure_is_from": "the Materials Project"}, {"formula": "MgS", "space_group": "Fm-3m", "share_of_atoms": 0.5, "formation_energy_eV_per_atom": -1.677, "structure_is_from": "the Materials Project"}], "energy_above_that_mixture_meV_per_atom": 61}, "notes_on_the_results": {"notes": ["Through its 5 S, Mg shares edges with 2 Mg and 1 Hg, and corners with 4 Mg (Mg–S–Mg 106°) and 7 Hg. Through its 4 S, Hg shares an edge with 1 Mg, and corners with 7 Mg and 6 Hg (Hg–S–Hg 79 to 97°).", "Another structure of this formula, one from Alexandria in space group Pna2_1, lies 26 meV per atom below the crystal. That structure has a formation energy of −0.924 eV per atom and 24.4 Å³ per atom, and is listed with 16 atoms in its primitive cell. On its own mesh of k-points, that structure's gap is 1.8 eV in r²SCAN.", "No moments survive from a start with parallel spins.", "The band gap is indirect, from a point near k = (0, 0.11, 0) to Γ. At their nearest, the two edges' k-points lie 0.18 Å⁻¹ apart. The least direct gap lies at Γ. Here k is in the reciprocal axes of the conventional cell."]}, "run_times": {"relaxation_and_ground_state": ["The learned potential PET-MAD, first guess at the structure, which DFT may not use (4 atoms): 10 s on 4 vCPUs (Intel Xeon).", "r²SCAN single point, 3 runs (4 atoms): from 6 s (64 k-points) to 20 s (500 k-points) on 4 vCPUs (Intel Xeon), summing to 39 s.", "r²SCAN relaxation (4 atoms, 108 k-points, 6 steps): 19 s on 4 vCPUs (Intel Xeon).", "r²SCAN single point with band energies, 4 runs (4 atoms, 108 k-points): from 11 s (bands at 15 k-points) to 16 s (bands at 184 k-points) on 4 vCPUs (Intel Xeon), summing to 50 s.", "r²SCAN+SOC single point with band energies (4 atoms, 64 k-points, bands at 12 k-points): 12 s on 4 vCPUs (Intel Xeon).", "Together these used 8.7 vCPU-minutes."]}}